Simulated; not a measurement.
{"formula": "Rb2CoPdO4", "space_group": "Amm2", "property": "altermagnetism and spin splitting", "method": {"name": "r²SCAN+U (U = 2.3 eV on Co)", "program": "dft", "known_error": "Its classing of a given order agreed with a second analysis for all 137 antiferromagnets in our tests, so it is as sure as the calculated order and structure."}, "notes": ["These values belong to the calculated collinear order, which may well not be the real one, and another order would have others.", "The remaining notes are on the crystal's structure and ground state.", "In our tests on oxides, the gap in r²SCAN with a U missed measured ones by 0.5 eV on average, and was about as often too wide as too narrow.", "r²SCAN+U can choose the wrong magnetic order, or give one to a crystal that really has none."], "values": {"is_altermagnet": false, "largest_spin_moment_within_a_sphere_μB": 2.01}, "structure": {"cell": {"a": 5.689, "b": 4.839, "c": 11.908}, "sites": [["Rb", "2a", 0, 0, 0], ["Rb", "2b", 0.5, 0, 0.3842], ["Co", "2a", 0, 0, 0.6931], ["Pd", "2b", 0.5, 0, 0.6878], ["O", "4c", 0.2208, 0, 0.5861], ["O", "4c", 0.229, 0, 0.7949]], "relaxed_in": "r²SCAN+U (U = 2.3 eV on Co)", "starting_structure": "a calculated one from the Open Quantum Materials Database"}, "ground_state": {"method": "r²SCAN+U", "program": "dft", "energy_above_hull_meV_per_atom": 77, "magnetic_order": "antiferromagnetic"}, "notes_on_the_results": {"notes": ["In the calculated order, spins are opposed in all of the Co–Co pairs at 4.84 Å and in all at 5.69 Å. The real crystal's pattern can be another.", "It isn't an altermagnet, since a translation takes one spin's atoms to the other's, which makes the two spins' bands the same at every k-point. None of the orders that were searched is one."]}}